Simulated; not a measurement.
{"formula": "CuAlGeS4", "space_group": "I-4", "property": "band gap under pressure", "method": {"name": "r²SCAN, from cells of slightly less and more volume with the shape and atoms relaxed, at 0 K", "program": "dft", "known_error": "In our tests of r²SCAN on nine mostly stiff crystals without moments, the gap's dE/d ln V was on average 1.0 eV from the measured one and its dE/dP 7 meV per GPa, though a soft crystal's error per GPa can be many times that."}, "notes": ["The remaining notes are on the crystal's structure and ground state.", "r²SCAN puts Cu's and Ag's filled d levels too high, so such a compound's gap is typically 0.6 to 1.1 eV too narrow, and can close."], "caution": "Some of these results are doubtful; see the notes after them.", "values": {"gap_slope_with_pressure_meV_per_GPa": null, "gap_slope_with_log_volume_eV": null, "least_direct_gap_slope_with_log_volume_eV": -3.3, "hydrostatic_bulk_modulus_GPa": 52.9}, "structure": {"cell": {"a": 5.255, "c": 10.185}, "sites": [["Cu", "2a", 0, 0, 0], ["Al", "2c", 0, 0.5, 0.25], ["Ge", "2b", 0, 0, 0.5], ["S", "8g", 0.2391, 0.2496, 0.6287]], "relaxed_in": "r²SCAN", "starting_structure": "a guess, made by putting other elements into another crystal's structure, and relaxing or resizing it with learned potentials"}, "ground_state": {"method": "r²SCAN", "program": "dft", "energy_above_hull_meV_per_atom": 3, "band_gap_eV": 2.02, "magnetic_order": "none"}, "notes_on_the_results": {"notes": ["With 2% less and more volume (steps of 0.02 in ln V), and the shape and atoms relaxed, the pressure changes by +1.10 and −1.02 GPa, which is a bulk modulus of 52.9 GPa. Each 1% of volume changes a by 0.36% and c by 0.27%.", "The r²SCAN gap changes by +13 meV when squeezed and by −57 meV when stretched. Those make no single slope, as the bottom of the conduction bands moves to another k-point when squeezed. The squeezed side alone gives a dE/d ln V of −0.67 eV and the stretched side −2.87, and neither counts as a result.", "The least direct gap changes by +67 meV when squeezed and by −65 meV when stretched, so its dE/d ln V is −3.30 eV and its dE/dP is 62.4 meV per GPa."]}, "run_times": {"this_property": ["r²SCAN relaxation in a fixed cell, 5 runs (7 atoms, 245 k-points): from 7 s (1 step) to 26 s (4 steps) on 4 vCPUs (AMD EPYC), summing to 79 s.", "r²SCAN single point with band energies, 3 runs (7 atoms, 75 k-points): from 8 s (bands at 25 k-points) to 8 s (bands at 24 k-points) on 4 vCPUs (AMD EPYC), summing to 24 s.", "Together these used 6.9 vCPU-minutes."]}}